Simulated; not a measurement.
{"series": "The resistance of grain boundaries in V (bcc): symmetric tilt about [11-2]", "what_changes": "the tilt angle, which is 0° on (1-10). A member keeps its usual name, which may be another description of the same boundary.", "about": "These values are gathered from the members' own records, and the series may have further members that aren't given here. A pair of members is compared in the methods that have both. The methods disagree on it if two put it in opposite orders, each by more than any stated margin, and it's otherwise too close to tell if one is within that margin. Signs are counted likewise. A percentage is null where the mean size is within the margin. Agreement between methods doesn't show that they're right.", "quantities": [{"quantity": "the specific resistance at 300 K, in fΩ m²", "methods_and_checks": ["The resistance leaves out the perfect crystals' ballistic one. This method missed its lab check. As a share of what measured polycrystals show for each boundary crossed, which is itself uncertain by up to twofold, the median resistance of clean coincidence boundaries was about 90% in Al, 20% in Cu and 20% in Ni. Against less certain measurements it was about 50% in Au and 80% in Mo. Aluminium's coherent twin resisted 9 times as much as in its one measurement, in each of two programs. Earlier studies by this method missed too, as real boundaries in bulk metals resisted more than the calculated ones."], "members": [{"member": "Σ21 (4-21)[11-2] symmetric tilt boundary, at 44.4°"}, {"member": "Σ31 (7-32)[11-2] symmetric tilt boundary, at 52.2°"}, {"member": "Σ11 (113)[1-10] symmetric tilt boundary, at 63.0°"}, {"member": "Σ15 (5-12)[11-2] symmetric tilt boundary, at 78.5°"}, {"member": "Σ49 (9-14)[11-2] symmetric tilt boundary, at 88.8°"}, {"member": "Σ5 (210)[001] symmetric tilt boundary, at 101.5°"}, {"member": "Σ33 (714)[11-2] symmetric tilt boundary, at 117.0°"}, {"member": "Σ7 (321)[-111] symmetric tilt boundary, at 135.6°"}, {"member": "Σ25 (534)[11-2] symmetric tilt boundary, at 156.9°"}, {"member": "Σ3 (111)[1-10] symmetric tilt boundary, at 180.0°"}]}]}